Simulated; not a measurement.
{"formula": "AgCdAlTe3", "space_group": "Cm", "property": "point defect", "of": {"defect": "Al vacancy"}, "method": {"name": "HSE06 supercell at one k-point, with the atoms held where r²SCAN+rVV10 left them after a search in PBEsol, and corrected for its size", "program": "VASP 6.6.1, with our DFT code for the band gap and the permittivities, and pydefect 0.10.1 for the correction", "known_error": "This sort of defect wasn't checked systematically, but donors' levels deeper than 0.1 eV were 0.3 eV from measured ones on average, and anion vacancies' 0.5 eV; it binds localised holes less deeply than our study in r²SCAN, by up to 2 eV in the widest gaps."}, "notes": ["Charges from +3 to −3 were calculated, in a supercell of 48 atoms whose images lie 10.9 Å apart. There, at one mean-value k-point, away from Γ, VASP relaxed 32 defect structures with PBEsol, and then, with r²SCAN+rVV10, the best at each charge that the defect held. A relaxation stops, often at its first step in the second functional, once it is predicted to gain under 4 meV more in the first or 8 meV in the second, and that gain is counted. One that runs out of steps may have up to 50 meV left. The size correction (after Kumagai and Oba) uses a static permittivity of 9.8 to 10.3 by axis.", "Only the nearest neighbours are listed, so longer bonds may be left out.", "The remaining notes are on the crystal's structure and ground state.", "r²SCAN+rVV10 puts Cu's and Ag's filled d levels too high, so such a compound's gap is typically 0.6 to 1.1 eV too narrow, and can close."], "caution": "Some of these results are doubtful; see the notes after them.", "structure": {"cell": {"a": 14.828, "b": 4.427, "c": 6.434, "beta": 115.74}, "sites": [["Ag", "2a", 0, 0, 0], ["Cd", "2a", 0.3283, 0, 0.3257], ["Al", "2a", 0.6595, 0, 0.6421], ["Te", "2a", 0.1602, 0, 0.8833], ["Te", "2a", 0.5014, 0, 0.2558], ["Te", "2a", 0.8242, 0, 0.5899]], "relaxed_in": "r²SCAN+rVV10", "starting_structure": "a calculated one, made by putting other elements into a structure from the Materials Project or the Crystallography Open Database and relaxing it with the learned potential PET-OMat"}, "values": {"host_band_gap_eV": 1.32, "stable_charges": [1, -1, -2, -3], "further_charges_may_be_stable": true, "transition_levels": [{"charges": "+1/-1", "above_valence_band_eV": 0.16, "below_conduction_band_eV": 1.16}, {"charges": "-1/-2", "above_valence_band_eV": 0.68, "below_conduction_band_eV": 0.65}, {"charges": "-2/-3", "above_valence_band_eV": 0.84, "below_conduction_band_eV": 0.48}]}, "ground_state": {"method": "r²SCAN+rVV10", "program": "our DFT code", "energy_above_hull_meV_per_atom": 20, "magnetic_order": "none"}, "notes_on_the_results": {"notes": ["VASP then ran HSE06 on six of the defect's structures and on the perfect cell, with the atoms held. Those are the states that were stable in r²SCAN or might become so. The valence-band top is the perfect cell's highest level, moved by r²SCAN's step from its k-point to the true top, and the gap of 1.3 eV is HSE06's by our DFT code. These values leave out spin–orbit coupling, which narrows the ground state's gap by 0.07 eV.", "A hybrid can put a charge's structures and spins in another order than r²SCAN+rVV10 does, and tends to favour bonds between anions. So any other one that r²SCAN+rVV10 had relaxed was to be repeated too, if by r²SCAN+rVV10's differences of energy it would come within 0.2 eV of being stable in HSE06, within 0.5 eV at a charge that HSE06 hadn't yet run, or within 0.8 eV where it has more such bonds than r²SCAN+rVV10's choice. That added five runs, at a charge of +2, +1 and −1. For the charge of −1, a state with one more such bond and no unpaired electron lies 0.38 eV below the first one that HSE06 ran, and takes its place. r²SCAN+rVV10 had put it about as low as its own choice.", "As the Fermi level rises through the gap, the defect's charge goes from +1 to −1, then −2, then −3. (+1/−1) lies 0.16 eV above the valence-band top and 1.16 eV below the conduction-band bottom. It takes more than one electron at once, but there the charge 0 lies 0.08 eV higher by a hydrogen-like estimate, so near that a negative U isn't shown. (−1/−2) lies 0.68 eV above the valence-band top and 0.65 eV below the conduction-band bottom. (−2/−3) lies 0.84 eV above the valence-band top and 0.48 eV below the conduction-band bottom.", "Counting from the valence-band top, the study from r²SCAN+rVV10's energies, in the same gap, has (+1/−1) at 0.02 eV; (−1/−2) unsettled at 0.37 eV; (−2/−3) at 0.93 eV. That study's energy at a charge of −2 isn't plain r²SCAN's, whose self-interaction tends to spread a carrier. The trapped hole's energy is taken from its orbital, as calculated in the same structure without that carrier.", "At a charge of −3, its 4 nearest Te (at first 2.57 to 2.70 Å away) move by up to 0.4 Å inwards. At a charge of −2, with one unpaired electron and 39% of the atoms' spin on one Te, its 4 nearest Te (at first 2.57 to 2.70 Å away) move by up to 0.4 Å inwards. At a charge of −1, one Te atom nearby moves 1.1 Å towards the site, and then has 2 Cd at 2.84 Å and 1 Te at 2.86 Å. At a charge of +1, one Te atom nearby moves 2.0 Å towards the site, and then has 2 Te at 2.82 to 2.84 Å and 1 Ag at 3.04 Å.", "With self-interaction taken out, the study in r²SCAN traps a hole 0.93 eV from the valence-band top, at a charge of −2. Methods can differ by half an eV or more on such a carrier, even on one structure.", "At a charge of −1 at least one starting structure didn't settle, or rearranged the whole cell, and is left out. At a charge of −1 or above, the vacancy's holes can bond the anions around it in many ways. So further starting structures brought those anions together, or moved one towards the empty site. The most promising new structures, if any, were also relaxed in r²SCAN+rVV10, and count where it finds them clearly lower. A still lower one isn't ruled out.", "The study in r²SCAN has these doubts, which the hybrid hasn't tested. With the Fermi level at the conduction-band bottom, Cd on Al's site and a distant vacancy of Cd together cost 1.0 eV less, so there this vacancy may turn into such a pair.", "The charge −2 is stable by only 0.08 eV, which is within this method's error, so it may not be stable at all."]}, "run_times": {"this_property": ["Our DFT code, r²SCAN single point, 2 runs (6 atoms): 5 s (48 k-points) and 29 s (192 k-points) on 4 vCPUs.", "Our DFT code, r²SCAN single point with band energies (6 atoms, 135 k-points, bands at 164 k-points): 17 s on 16 vCPUs (Intel Xeon).", "Our DFT code, r²SCAN single point with band energies (6 atoms, 135 k-points, bands at 21 k-points): 22 s on 4 vCPUs (Intel Xeon Platinum 8488C).", "Our DFT code, HSE06 single point with band energies (6 atoms, 72 k-points, bands at 2 k-points): 77 s on 16 vCPUs (AMD EPYC).", "Our DFT code, HSE06 single point (6 atoms, 72 k-points): 59 s on 16 vCPUs (AMD EPYC).", "Our DFT code, r²SCAN single point with band energies (6 atoms, 135 k-points, bands at 4 k-points): 14 s on 4 vCPUs (AMD EPYC).", "Our DFT code, r²SCAN DFPT Γ-point phonons, permittivity and Born charges with their ground state (6 atoms, 135 k-points, further k-points of its own for the field's response): 66 s on 16 vCPUs (AMD EPYC).", "pydefect, finite-size charge corrections, 59 runs: 2 to 4 s each on 4 vCPUs, summing to 2.2 min.", "Its runs, timed or not, include those on the perfect crystal, and the semilocal search for the defect's structures."]}}